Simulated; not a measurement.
{"formula": "Ag4HgGe2S7", "space_group": "Cc", "property": "surface energy and band edges", "of": {"face": "(1 1 -1)", "terminations": ["half a plane of S, with Ag at 0.29 Å beneath it as cut", "half a plane of S, with S at 0.61 Å and Ag at 0.69 Å beneath it as cut"]}, "method": {"name": "r²SCAN on a slab", "program": "dft"}, "notes": ["The cut leaves half of one plane on each side, and a face that ends in a whole plane can have very different values.", "The cut breaks 7.8 Ag–S (2.48 to 2.72 Å), 1.3 Hg–S (2.54 to 2.60 Å) and 0.4 Ge–S (2.23 Å) bonds per nm², for the two new faces together.", "The slab's two sides differ, so its energy and stress are their means, and any pair of numbers is in the order of the terminations.", "The slab is bare and stoichiometric. A learned potential (PET-OMat) chose its cut.", "The values leave out spin–orbit coupling.", "The remaining notes are on the crystal's structure and ground state.", "r²SCAN puts Cu's and Ag's filled d levels too high, so such a compound's gap is typically 0.6 to 1.1 eV too narrow, and can close."], "caution": "Some of these results are doubtful; see the notes after them.", "values": {"mean_surface_energy_J_per_m2": null, "ionisation_energy_eV": null, "electron_affinity_eV": null}, "structure": {"cell": {"a": 17.621, "b": 6.818, "c": 10.585, "beta": 92.79}, "sites": [["Ag", "4a", 0, 0.1067, 0], ["Ag", "4a", 0.0644, 0.2815, 0.3645], ["Ag", "4a", 0.2144, 0.3136, 0.0716], ["Ag", "4a", 0.2775, 0.1711, 0.4555], ["Hg", "4a", 0.4293, 0.1648, 0.186], ["Ge", "4a", 0.1385, 0.179, 0.7119], ["Ge", "4a", 0.3487, 0.3291, 0.7844], ["S", "4a", 0.0495, 0.3299, 0.8215], ["S", "4a", 0.1074, 0.1254, 0.1683], ["S", "4a", 0.1638, 0.3384, 0.5404], ["S", "4a", 0.2439, 0.1703, 0.8556], ["S", "4a", 0.3147, 0.3594, 0.2522], ["S", "4a", 0.3902, 0.1855, 0.6122], ["S", "4a", 0.4342, 0.2882, 0.9418]], "relaxed_in": "r²SCAN", "starting_structure": "a calculated one from the Materials Project", "slab": {"atoms": 168, "thickness_A": 16.5, "surface_cell": {"a": 12.59, "b": 18.89, "gamma": 76.5}}}, "ground_state": {"method": "r²SCAN", "program": "dft", "energy_above_hull_meV_per_atom": 3, "magnetic_order": "none"}, "notes_on_the_results": {"notes": ["As cut, the slab has an electric field inside, from a polar cut or from charge that passes between its sides, and it wasn't relaxed. Another termination of this face needn't have one. Such a field tilts a slab's levels, and makes its energy depend on its thickness. So its figures are unreliable, and none is given as a value."], "on_the_method": {"known_error": "None applies, since it gives no value."}}, "run_times": {"this_property": ["The learned potential PET-OMat, first guess at the structure, which DFT may not use (28 atoms): 10 s on 4 vCPUs (AMD EPYC).", "The learned potential PET-OMat, screening and relaxations of candidate slabs, 7 runs: from 80 s (at most 128 atoms, 1 face) to 13 min (at most 128 atoms, 16 faces) on 16 vCPUs, summing to 32 min.", "r²SCAN single point, 45 runs: from 29 s (28 atoms, 54 k-points) to 16 min (168 atoms, 24 k-points, cell with vacuum) on 16 vCPUs (AMD EPYC), summing to 3.3 h.", "r²SCAN relaxation in a fixed cell, 4 runs (cell with vacuum): from 2.7 min (84 atoms, 4 k-points, 8 steps) to 13 min (140 atoms, 9 k-points, 11 steps) on 16 vCPUs (AMD EPYC), summing to 24 min.", "r²SCAN single point with band energies, 2 runs: 19 s (28 atoms, 30 k-points, bands at 1 k-point) and 15 min (140 atoms, 20 k-points, bands at 14 k-points, cell with vacuum) on 16 vCPUs (AMD EPYC).", "HSE06 single point with band energies (28 atoms, 30 k-points, bands at 3 k-points): 1.7 min on 32 vCPUs (AMD EPYC).", "HSE06 single point (84 atoms, 4 k-points, cell with vacuum): 3.6 h on 32 vCPUs (Intel Xeon).", "Together these used 186 vCPU-hours.", "These runs were for 12 cuts of its faces together."]}}